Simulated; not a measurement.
{"formula": "HgF2", "space_group": "Fm-3m", "property": "the cohesive energy, and the share of it that comes from correlation", "method": {"name": "AFQMC on cohesion, starting from the crystal as relaxed in r²SCAN", "program": "Our DFT code; VASP 6.6.1", "as_run": ["Our DFT code calculated the energy by auxiliary-field quantum Monte Carlo (AFQMC) for the structure that r²SCAN relaxed, in a supercell of 6 atoms at one k-point, with a basis made from PBEsol's orbitals. VASP carried it to the infinite crystal by the random-phase approximation (RPA) on Hartree–Fock orbitals."], "by_quantity": ["cohesive energy: AFQMC"], "in_general": "Auxiliary-field quantum Monte Carlo (AFQMC), without a constraint, in a supercell of up to 168 electrons, carried to the infinite crystal by Hartree–Fock and the random-phase approximation (RPA). It leaves out vibrations and spin–orbit coupling. Our DFT code does the random walk, with harder atomic datasets than a ground state's, at their own cutoff. VASP gives Hartree–Fock and the RPA. Our own scripts choose the supercells, extrapolate in the basis and the k-mesh, and add the parts.", "caveats": ["The error is judged from tests against measurements, the walk's noise and the supercell's shape."]}, "notes": ["Our DFT code calculated the energy by auxiliary-field quantum Monte Carlo (AFQMC) for the structure that r²SCAN relaxed, in a supercell of 6 atoms at one k-point, with a basis made from PBEsol's orbitals. VASP carried it to the infinite crystal by the random-phase approximation (RPA) on Hartree–Fock orbitals.", "The error is judged from tests against measurements, the walk's noise and the supercell's shape. Much of it cancels between two forms of one formula, whose corrections have differed by about 0.02 eV per atom in our runs. The walk had 169 orbitals, and was carried to a complete basis by walking with more for each electron in a cell of 3 atoms."], "caution": "Some of these results are doubtful; see the notes after them.", "structure": {"cell": {"a": 5.547}, "sites": [["Hg", "4a", 0, 0, 0], ["F", "8c", 0.25, 0.25, 0.25]], "relaxed_in": "r²SCAN", "starting_structure": "a measured one from the Crystallography Open Database"}, "values": {"cohesive_energy_by_AFQMC_in_eV_per_atom": 2.37, "correction_by_AFQMC_to_the_cohesive_energy_in_eV_per_atom": 0.02, "share_of_the_cohesive_energy_that_comes_from_correlation_in_%": 46}, "notes_on_the_results": {"notes": ["Cohesive energy by AFQMC: 2.37 ± 0.10 eV per atom, from free atoms that are calculated in the same way, without zero-point motion.", "r²SCAN itself gives 2.35 eV per atom, so the correction by AFQMC is 0.02 ± 0.10.", "That correction is no more than its error, so it doesn't settle whether the two methods disagree.", "On the same structure, Hartree–Fock gives 1.27 eV per atom, and with the RPA's correlation on its orbitals it gives 2.00. The walk adds 0.37 to that, since the RPA overstates the free atoms' correlation more than the crystal's. So correlation gives 46 ± 2% of the cohesive energy."], "on_the_method": {"uncertainty_of_the_calculation": {"cohesive energy": "0.1 eV per atom"}}}, "run_times": {"this_calculation": ["Our DFT code, PBEsol ground state (3 atoms, 80 k-points): 2 s on 4 vCPUs (AMD EPYC).", "Our DFT code, free-projection AFQMC energy with its PBEsol orbitals (6 atoms, 1 k-point, 52 correlated electrons, 169 orbitals, statistical error of 1.6 meV per atom): 3.7 min on 32 vCPUs (Intel Xeon).", "Our DFT code, free-projection AFQMC energy with its PBEsol orbitals, 3 runs (3 atoms, 1 k-point, 26 correlated electrons): from 47 s (85 orbitals, statistical error of 1.9 meV per atom) to 13 min (299 orbitals, statistical error of 2.3 meV per atom) on 16 vCPUs, summing to 17 min."]}}